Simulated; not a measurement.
{"formula": "SrCuIrO5", "space_group": "C2/c", "property": "altermagnetism and spin splitting", "method": {"name": "r²SCAN+U (U = 3 eV on Cu)", "program": "dft", "known_error": "Its classing of a given order agreed with a second analysis for all 137 antiferromagnets in our tests, so it is as sure as the calculated order and structure."}, "notes": ["These values belong to the calculated collinear order, which may well not be the real one, and another order would have others.", "In the calculated order, spins are opposed in all of the Cu–Ir pairs at 3.50 Å and in none at 3.54 Å. The real crystal's pattern can be another.", "The values leave out spin–orbit coupling.", "The remaining notes are on the crystal's structure and ground state.", "The magnetic orders were compared without spin–orbit coupling, which is strong on Ir, and can change which is lowest.", "r²SCAN+U can choose the wrong magnetic order, or give one to a crystal that really has none."], "caution": "The crystal's structure or ground state is in some doubt; see the notes after the results.", "structure": {"cell": {"a": 6.268, "b": 9.451, "c": 7.223, "beta": 108.06}, "sites": [["Sr", "4e", 0, 0.339, 0.25], ["Cu", "4e", 0, 0.6825, 0.25], ["Ir", "4a", 0, 0, 0], ["O", "4e", 0, 0.0732, 0.25], ["O", "8f", 0.0848, 0.188, 0.5892], ["O", "8f", 0.1894, 0.4486, 0.9444]], "relaxed_in": "r²SCAN+U (U = 3 eV on Cu)", "starting_structure": "a calculated one from the Alexandria database"}, "values": {"is_altermagnet": false, "largest_spin_moment_within_a_sphere_μB": 1.01, "best_other_order_less_best_altermagnet_meV_per_magnetic_atom": -29}, "ground_state": {"method": "r²SCAN+U", "program": "dft", "energy_above_hull_meV_per_atom": 49, "magnetic_order": "antiferromagnetic"}, "notes_on_the_results": {"notes": ["It isn't an altermagnet, since a translation takes one spin's atoms to the other's, which makes the two spins' bands the same at every k-point. Of the orders that were searched, the best altermagnet lies 29 meV per Cu or Ir atom higher. That compares the best order of each sort on the structure and k-points of the search's rougher runs, and so leaves out what each gains by relaxing.", "The remaining notes are on the crystal's structure and ground state.", "The crystal comes out as a metal with its U, which suits insulators: a U favours moments, and an order of charges or orbitals that would open a gap can be missed.", "Spin–orbit coupling takes the ground state's density of states at the Fermi level from 0.04 to 0.12 per eV per atom."]}}